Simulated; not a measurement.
{"formula": "Dy3Ag4Sn4", "space_group": "Immm", "property": "electric field gradients and quadrupole couplings", "method": {"name": "r²SCAN", "program": "our DFT code", "known_error": "In our tests on 74 crystals, 83 quadrupole couplings of various elements lay typically 10% from the measured ones, and within 25% four times in five, though small ones can be far off."}, "notes": ["The gradients are for atoms at rest. Vzz is the tensor's principal value of largest size. A site's number counts its element's sites in the structure's order.", "Spin–orbit coupling is left out, which can move the gradients at and beside Sn. In our tests it moved some heavy elements' by next to nothing, and Bi's in Bi₂Se₃ by over half.", "In our tests on five metals of lanthanides with 4f in the core, each relaxed in both codes, our DFT code's and VASP's gradients at atoms other than the lanthanide and Pt differed by up to a quarter, and small ones and their asymmetries by more.", "The remaining notes are on the crystal's structure and ground state.", "Dy is calculated as trivalent, with its 4f electrons held in the core, so their moment and levels are left out. Its PAW file is pslibrary's, regenerated with an added f projector that was set by agreement with VASP.", "r²SCAN puts grey tin, the reference for Sn, about 0.1 eV per atom too far below white tin, the metal (against the real difference in Mehl et al., arXiv:2010.07168). So a metal's formation energy can be about 0.1 eV too high for each Sn atom, as our fit to measured intermetallics also finds, with a wide scatter. That changes its energy above the hull only where elemental Sn is a competing phase.", "The ground state's values with spin–orbit coupling are our DFT code's without it, plus the changes that VASP finds in r²SCAN, since our DFT code can't add it with our PAW files that hold 4f electrons in the core."], "caution": "Some of these results are doubtful; see the notes after them.", "values": {"sites": {"Dy1": {"Vzz_1e21_V_per_m2": null}, "Dy2": {"Vzz_1e21_V_per_m2": null}, "Ag": {"Vzz_1e21_V_per_m2": -3.09, "asymmetry": 0.32, "Vzz_axis": "at 45° to its shortest bond (to Sn)"}, "Sn1": {"Vzz_1e21_V_per_m2": 11.1, "asymmetry": 0.46}, "Sn2": {"Vzz_1e21_V_per_m2": 11.5, "asymmetry": 0.62}}}, "structure": {"cell": {"a": 4.55, "b": 7.326, "c": 15.206}, "sites": [["Dy", "2a", 0, 0, 0], ["Dy", "4j", 0.5, 0, 0.3713], ["Ag", "8l", 0, 0.3019, 0.3284], ["Sn", "4h", 0, 0.1955, 0.5], ["Sn", "4i", 0, 0, 0.2144]], "relaxed_in": "r²SCAN", "starting_structure": "a calculated one from the Materials Project"}, "ground_state": {"method": "r²SCAN", "program": "our DFT code", "energy_above_hull_meV_per_atom": 9, "magnetic_order_without_4f_moments": "none"}, "notes_on_the_results": {"notes": ["In 10²¹ V/m², Vzz comes out as +4.83 (asymmetry 0.90) at Dy1 and +5.02 (asymmetry 0.09) at Dy2. That isn't given as a value, since the 4f electrons are frozen as a round shell, which leaves out their own gradient.", "By Löwdin's projections, Ag's d orbitals hold 9.77 electrons, and dxy + dx²−y² − (dxz + dyz)/2 − dz² is +0.01, with z along the axis of Vzz. These counts move charge from anions to cations, so they compare only between sites with like neighbours, and to about 0.03 electron. A positive imbalance makes Vzz more positive, but uneven p orbitals, which aren't counted, often outweigh it.", "At Sn1 and Sn2, a coarser mesh of k-points may change the gradient by up to a quarter, or by 0.04 × 10²¹ V/m² where it is small.", "Where the asymmetry is near 1, Vzz's sign and axis say little."]}, "run_times": {"this_property": ["Our DFT code, r²SCAN single point with electric field gradients, 2 runs (11 atoms): 10 s (432 k-points) and 25 s (960 k-points) on 16 vCPUs (AMD EPYC).", "Our DFT code, r²SCAN single point (11 atoms, 432 k-points): 18 s on 16 vCPUs (AMD EPYC).", "Together these used 14 vCPU-minutes."]}}